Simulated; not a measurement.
{"formula": "CsYCoS3", "space_group": "Cmcm", "property": "orbital make-up of the electronic states", "method": {"name": "r²SCAN+rVV10, with Löwdin's projections of the states", "program": "our DFT code", "known_error": "In our tests on 61 crystals, our DFT code and VASP agreed within 0.05 eV on a centre and 1 point on a share nine times in ten, but another choice of orbitals often changes a share by 10 to 60% of itself, and typically moves a centre by 0.1 eV, or by 0.3 for an early metal's d and 0.7 for a metal's p."}, "notes": ["Our DFT code projects the states on free atoms' orbitals, made orthogonal by Löwdin's method, and our own script averages over energy, so counts and shares are approximate.", "A shell's centre is the mean energy of the middle 80% of its filled states, over all its element's atoms, and its marks are the means around their 10% and 90% points. Its count includes its share of the bonds, so a formally empty shell has one too.", "Energies are from the valence-band top, and states are counted down to −12 eV, or −17 for Cs 5p, Y 4d and S 3p. A shell may have gaps between its marks, so its centre is a mean and needn't be a level. Weight in a distant band can pull a mark far out, and the centre too.", "The shares of the highest filled and the lowest empty state are means over any states that are degenerate with them. Those within 0.3 eV can differ, since a flatter band nearby can outweigh that state.", "The rest of the states lies in shells that aren't named, such as most elements' outer s, or in no orbital, as between the atoms. Most metals' empty p shells aren't projected on, so their neighbours' counts and shares take in part of that weight.", "The empty d shell of Cs isn't projected on, so the other atoms' shares take in part of that weight.", "The d shell of Y is wide enough to take in part of the neighbours' states, so its weight in the filled states can be too high.", "These states are calculated without spin–orbit coupling, which would split Cs 5p.", "The remaining notes are on the crystal's structure and ground state.", "Without a U, the gap in r²SCAN+rVV10 of a compound with moments on an open d shell can be several times too narrow.", "r²SCAN+rVV10 can choose the wrong magnetic order, or give one to a crystal that really has none."], "values": {"filled_shells": {"Cs 5p": {"electrons_per_atom": 6.0, "centre_eV": -8.03, "lower_mark_eV": -8.5, "upper_mark_eV": -7.6}, "Y 4d": {"electrons_per_atom": 1.9, "centre_eV": null, "lower_mark_eV": null, "upper_mark_eV": -1.1}, "Co 3d": {"electrons_per_atom": 7.4, "centre_eV": -2.45, "lower_mark_eV": -4.2, "upper_mark_eV": -0.4}, "S 3p": {"electrons_per_atom": 4.9, "centre_eV": -2.41, "lower_mark_eV": -4.2, "upper_mark_eV": -0.8}}, "shares_within_0.3_eV_of_the_valence_band_top_percent": {"Co 3d": 53, "S 3p": 42, "Y 4d": 2, "the rest": 2}, "shares_within_0.3_eV_of_the_conduction_band_bottom_percent": {"Co 3d": 61, "S 3p": 17, "Y 4d": 16, "the rest": 6}, "shares_of_the_highest_filled_state_percent": {"Co 3d": 50, "S 3p": 48, "the rest": 1}, "shares_of_the_lowest_empty_state_percent": {"Co 3d": 59, "Y 4d": 23, "S 3p": 14, "the rest": 5}}, "structure": {"cell": {"a": 3.955, "b": 15.238, "c": 10.478}, "sites": [["Cs", "4c", 0, 0.2617, 0.25], ["Y", "4a", 0, 0, 0], ["Co", "4c", 0, 0.5358, 0.25], ["S", "4c", 0, 0.951, 0.25], ["S", "8f", 0, 0.385, 0.5655]], "relaxed_in": "r²SCAN+rVV10", "starting_structure": "a calculated one from the Alexandria database"}, "ground_state": {"method": "r²SCAN+rVV10", "program": "our DFT code", "energy_above_hull_meV_per_atom": 0, "magnetic_order": "antiferromagnetic"}, "notes_on_the_results": {"notes": ["Part of Y 4d lies far down, among the s bands, which pull its lower mark down to −12.1 eV, and can pull its centre too, which comes out at −3.73 eV, so neither is given as a value.", "The highest energy at which Cs 5p holds most of the states is −7.56 eV, and the next band begins 2.50 eV above that."]}, "run_times": {"this_property": ["Our DFT code, r²SCAN+rVV10 single point with density of states (24 atoms, 48 k-points, 384-point k-mesh for the density of states, spin-polarised): 3.0 min on 16 vCPUs (Intel Xeon)."]}}